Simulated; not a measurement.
{"formula": "Li2EuScF8", "space_group": "I-4", "property": "refractive index and optical absorption", "method": {"name": "r²SCAN by independent particles, moved to HSE06's gap, without excitons, local fields, phonons or spin–orbit coupling", "program": "dft", "known_error": "We have no test on magnets, and in our tests on 54 other crystals with direct gaps over 1.2 eV, it missed the refractive index measured below the gap by 3% on average."}, "notes": ["Spin–orbit coupling, which is left out, splits a partly filled f shell, and may change the gap and this spectrum markedly.", "The onsets share the error of HSE06's gap. We have no test on trivalent europium, whose empty 4f level may set the gap, and in our tests on three chalcogenides of divalent europium, whose gaps start from 4f levels, HSE06 was 1 to 1.5 eV narrower than the measured gap.", "Coordinates of k are in the reciprocal axes of the conventional cell.", "The remaining notes are on the crystal's structure and ground state.", "r²SCAN puts Eu's filled 4f levels too high, which narrows the gap of a compound of divalent Eu or closes it, and its volume can be 5% too small. It also binds trivalent Eu too weakly, by about 0.6 eV for each Eu atom beyond its usual error, in our test against measurement.", "Beside the open 4f shell of trivalent Ce, Eu or Yb, the gap in r²SCAN usually opens at the 4f levels, and was 4 to 8 times too narrow in our tests on five oxides.", "r²SCAN can choose the wrong magnetic order, or give one to a crystal that really has none."], "caution": "Some of these results are doubtful; see the notes after them.", "structure": {"cell": {"a": 5.1, "c": 10.532}, "sites": [["Li", "2a", 0, 0, 0], ["Li", "2c", 0, 0.5, 0.25], ["Eu", "2b", 0, 0, 0.5], ["Sc", "2d", 0, 0.5, 0.75], ["F", "8g", 0.1536, 0.2832, 0.9129], ["F", "8g", 0.1844, 0.7825, 0.3245]], "relaxed_in": "r²SCAN", "starting_structure": "a calculated one from the Alexandria database"}, "values": {"refractive_index_at_long_wavelengths": 1.47, "electronic_permittivity": 2.15, "refractive_index_at_589_nm": 1.47, "refractive_index_at_589_nm_by_polarisation": {"across c": 1.47, "along c": 1.48}, "birefringence_at_long_wavelengths": 0.013, "birefringence_at_589_nm": 0.014, "abbe_number": 110, "onset_of_direct_absorption_at_1_per_μm_eV": 5.4, "onset_above_band_gap_eV": 0.0, "onset_of_direct_absorption_at_10_per_μm_eV": 6.89, "direct_absorption_at_589_nm_per_μm": 0, "efficiency_of_an_ideal_solar_cell_0.5_μm_thick_by_direct_absorption_percent": 0.0}, "ground_state": {"method": "r²SCAN", "program": "dft", "energy_above_hull_meV_per_atom": 7, "magnetic_order": "ferromagnetic", "kind_of_order_is_decided_in_this_method": false}, "notes_on_the_results": {"notes": ["Every transition is moved up by 4.33 eV, which makes the least direct gap 5.40 eV, as in HSE06. That is also its band gap.", "The transition across r²SCAN's least direct gap, at the zone-boundary point k = (0.5, 0.5, 0), is forbidden or nearly so: its Kane energy 2|p|²/m is under 0.01 eV. No transition at that point up to 3.0 eV higher has a mean Kane energy of 1 eV.", "Up to 12 eV, the mean ε₂, smoothed by 0.1 eV, has peaks of 0.33 at 7.0 eV and 0.91 at 11.9 eV.", "The shift exceeds the gap that it corrects, so the strength of the absorption near the edge is uncertain. Where that absorption is strong, the index is uncertain too, even at long wavelengths. In a magnet one shift for all transitions is crude, and those within an ion's own shell, which colour many such crystals, are missing. r²SCAN misplaces the f levels of Eu, so the transitions from or to them are unreliable.", "The remaining notes are on the crystal's structure and ground state.", "Its Eu has a moment of about 6 μB, which marks it as trivalent, or nearly so. The real trivalent ion has no moment in its ground state, since its orbital moment, which is left out here, cancels its spin. r²SCAN also puts its one empty majority-spin 4f level at or just above the Fermi level, which closes any real gap or makes it far too narrow.", "The magnetic order is undecided, since the lowest states are too close to rank with confidence."]}, "run_times": {"this_property": ["HSE06 single point with band energies (12 atoms, 4×4×4 k-mesh, bands at 3 k-points, spin-polarised): 29 s on 16 vCPUs (Intel Xeon).", "r²SCAN single point with independent-particle optics (12 atoms, 288 k-points, 144-point k-mesh for the optics, 98 bands, k·p interpolation between the k-points, spin-polarised): 34 s on 4 vCPUs (AMD EPYC).", "r²SCAN single point with independent-particle optics (12 atoms, 288 k-points, 1 k-point for the optics, 33 empty bands, spin-polarised): 41 s on 4 vCPUs (AMD EPYC).", "Together these used 13 vCPU-minutes."]}}